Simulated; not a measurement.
{"formula": "Li4FeTeO6", "space_group": "C2", "property": "relaxed structure and formation energy", "method": {"name": "r²SCAN+U (U = 2.5 eV on Fe)", "program": "dft", "known_error": "On oxides and halides with a U in our tests, it missed measured formation enthalpies by 0.03 eV per atom and volumes by 1% on average. Its competing phases and elements may have used any of our builds. Put on one zero, their energies agreed within 0.13 meV per atom in nine of ten, but about one magnetic run in fifty ended in another state."}, "notes": ["A learned potential took the relaxation's first steps, and DFT finished it. No distortion of lower symmetry was looked for, except any that an order of spins or orbitals brings, so the crystal may be unstable against one.", "The values with spin–orbit coupling rest on a further run, with no atom moved and the spins started along c. All the others leave it out.", "The hull is built from a list of measured and predicted phases of these elements, in the same method. Most of those were relaxed by a learned potential and then loosely by DFT, which in a few left the potential's cell as it was.", "The energies of the metals with a U, and of O₂, F₂ and Cl₂, each have a shift that is fitted to measured formation enthalpies.", "A label such as Li1 counts that element's sites, in the structure's order.", "The formation energy is relative to bcc Li, Fe's fitted energy, trigonal Te and O₂'s fitted energy.", "Our list of phases has no other structure of this formula, so none was compared.", "In our tests on oxides, the gap in r²SCAN with a U missed measured ones by 0.5 eV on average, and was about as often too wide as too narrow.", "r²SCAN+U can choose the wrong magnetic order, or give one to a crystal that really has none."], "caution": "Some of these results are doubtful; see the notes after them.", "values": {"formation_energy_eV_per_atom": -1.906, "energy_above_hull_meV_per_atom": 31, "band_gap_eV": 1.91, "gap_is_direct": false, "least_direct_gap_eV": 2.28, "density_g_per_cm3": 4.48, "volume_Å3_per_atom": 9.48, "magnetic_order": "ferromagnetic", "kind_of_order_is_decided_in_this_method": false, "net_moment_μB_per_formula_unit": 4.0, "formation_energy_with_spin_orbit_eV_per_atom": -1.9, "band_gap_with_spin_orbit_eV": 1.92, "dimensions_of_bonding": 3, "is_polar": true, "nearest_neighbours_Å": {"Te–O": 1.93, "Fe–O": 2.09, "Li–O": 2.09}, "neighbours": {"Li1, Li3 and Li4": "6 O at 2.11 to 2.27 Å [LiO₆ octahedron, angles 79 to 96°]", "Li2": "6 O (4 at 2.09 and 2 at 2.36 Å) [LiO₆ octahedron, uneven bonds, angles 82 to 99°]", "Fe": "6 O (2 at 2.09, 2 at 2.13 and 2 at 2.18 Å) [FeO₆ octahedron, angles 79 to 96°]", "Te": "6 O (4 at 1.93 and 2 at 1.94 Å) [TeO₆ octahedron]", "O1, O2 and O3": "1 Te at 1.93 to 1.94 Å, 1 Fe at 2.09 to 2.18 Å and 4 Li at 2.09 to 2.36 Å"}, "shortest_distances_of_other_pairs_Å": {"Li–Li": 2.94, "Li–Fe": 2.95}, "lowest_mixture_of_other_formulas": [{"formula": "Li4TeO5", "space_group": "P-1", "share_of_atoms": 0.417, "formation_energy_eV_per_atom": -1.981, "structure_is_from": "the Materials Project"}, {"formula": "LiFeO2", "space_group": "I4_1/amd", "share_of_atoms": 0.333, "formation_energy_eV_per_atom": -1.949, "structure_is_from": "the Materials Project"}, {"formula": "Li2TeO3", "space_group": "C2/c", "share_of_atoms": 0.25, "formation_energy_eV_per_atom": -1.848, "structure_is_from": "the Materials Project"}], "energy_above_that_mixture_meV_per_atom": 31}, "structure": {"cell": {"a": 5.258, "b": 8.999, "c": 5.153, "beta": 111.04}, "sites": [["Li", "2a", 0, 0, 0], ["Li", "2a", 0, 0.3272, 0], ["Li", "2a", 0, 0.6628, 0], ["Li", "2b", 0, 0.1625, 0.5], ["Fe", "2b", 0, 0.4949, 0.5], ["Te", "2b", 0, 0.8308, 0.5], ["O", "4c", 0.2278, 0.8305, 0.278], ["O", "4c", 0.2258, 0.6768, 0.7358], ["O", "4c", 0.2309, 0.9808, 0.7383]], "relaxed_in": "r²SCAN+U (U = 2.5 eV on Fe)", "before_relaxation": {"source": "a calculated one from the Open Quantum Materials Database", "space_group": "C2", "cell": {"a": 5.245, "b": 8.914, "c": 5.135, "beta": 110.57}, "sites": [["Li", "2a", 0, 0, 0], ["Li", "2a", 0, 0.3226, 0], ["Li", "2a", 0, 0.6591, 0], ["Li", "2b", 0, 0.1603, 0.5], ["Fe", "2b", 0, 0.4908, 0.5], ["Te", "2b", 0, 0.827, 0.5], ["O", "4c", 0.2283, 0.8285, 0.2712], ["O", "4c", 0.2316, 0.6719, 0.7393], ["O", "4c", 0.2318, 0.9812, 0.7388]]}}, "notes_on_the_results": {"notes": ["Another state ties with parallel spins, which are shown by convention.", "The lowest orders that were compared lie within 1 meV per magnetic atom of each other, so in this method the crystal would order only below about 10 K, if at all, unless other pairs of spins couple more strongly.", "Through their 6 O, Li1 to Li3 each share edges with 8 Li, 2 Fe and 2 Te, and corners with 2 Li (Li–O–Li 168 to 171°), 2 Fe and 2 Te. Through its 6 O, Li4 shares edges with 6 Li, 3 Fe and 3 Te, and corners with 6 Li (Li–O–Li 168 to 171°). Through its 6 O, Fe shares edges with 9 Li and 3 Te, and corners with 6 Li. Through its 6 O, Te shares edges with 9 Li and 3 Fe, and corners with 6 Li.", "The magnetic order is undecided, since the lowest states are too close to rank with confidence.", "The gap depends on the order: in r²SCAN+U and on the same k-points, another state, with opposed spins and no net moment, has a gap that is 0.10 eV wider.", "Occupations of the d shells' natural orbitals, out of 1 for each spin, with U = 2.5 eV on Fe: Fe, majority 1.00 × 4, 0.99 and minority 0.98, 0.13, 0.10, 0.04, 0.03.", "The electrons with a U may settle in several states, and this is the lowest that a search found in this cell.", "The band gap runs from the top of the valence bands at a point near k = (0.5, 0, 0.08) in the minority spin to the bottom of the conduction bands at Γ in the other. The least direct gap within one spin lies at Γ. Here k is in the reciprocal axes of the conventional cell."]}, "run_times": {"relaxation_and_ground_state": ["The learned potential PET-OMat, first guess at the structure, which DFT may not use (12 atoms): 10 s on 4 vCPUs (AMD EPYC).", "r²SCAN+U single point, 13 runs: from 7 s (12 atoms, 60 k-points, spin-polarised, light settings) to 37 s (12 atoms, 100 k-points, spin-polarised) on 4 vCPUs, summing to 3.8 min.", "r²SCAN+U single point, 6 runs (spin-polarised): from 6 s (24 atoms, 50 k-points, light settings) to 31 s (12 atoms, 392 k-points) on 16 vCPUs, summing to 89 s.", "r²SCAN+U search for the lowest filling of the orbitals, 2 runs (12 atoms, 3×3×3 k-mesh, spin-polarised, light settings): 6 to 19 s each on 4 vCPUs (AMD EPYC).", "r²SCAN+U relaxation (12 atoms, 100 k-points, spin-polarised, 7 steps): 10 s on 16 vCPUs (AMD EPYC).", "r²SCAN+U single point with band energies, 2 runs (12 atoms, 392 k-points, spin-polarised): 15 s (bands at 152 k-points) and 22 s (bands at 15 k-points) on 16 vCPUs.", "r²SCAN+U single point with band energies (12 atoms, 60 k-points, bands at 19 k-points, spin-polarised): 11 s on 4 vCPUs (AMD EPYC).", "r²SCAN+U+SOC single point with band energies (12 atoms, 60 k-points, bands at 19 k-points): 10 s on 16 vCPUs (AMD EPYC).", "Together these used 57 vCPU-minutes."]}}